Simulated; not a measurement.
{"formula": "ZnSb", "space_group": "Pbca", "property": "the gap in a hybrid whose exact exchange follows the crystal's screening at every distance", "method": {"name": "a range-separated dielectric-dependent hybrid, starting from the crystal as relaxed in r²SCAN", "program": "dft", "run_in": "DD-RSH-CAM", "by_quantity": ["band gap: DD-RSH-CAM; without spin–orbit coupling, which may invert its bands"], "in_general": "DD-RSH-CAM (Chen et al., 2018, Phys. Rev. Materials 2, 073803) has full exact exchange at short range, and at long range a share 1/ε∞, by r²SCAN. Elements beyond Ni bring spin–orbit coupling, except beside some lanthanides. Zero-point motion is omitted. On 37 semiconductors without O or Cu, at measured cells, its mean error was 0.16 eV, and plain HSE06's 0.22. Many oxides' gaps are 0.5 to 1 eV too wide. The DFT code gives the permittivity, the screening and the levels. Our own scripts fit the range, and find the band edges, taking levels between the k-mesh's points from a like hybrid of shorter range."}, "notes": ["The DFT code calculated the crystal as relaxed in r²SCAN, with no atom moved, and made its orbitals self-consistent in the dielectric-dependent hybrid DD-RSH-CAM. Here its share of exact exchange falls from 100% at short range to 4.6% at long range, and the rest is PBE's. The share is half way down when two electrons are 0.40 Å apart."], "caution": "Some of these results are doubtful; see the notes after them.", "structure": {"cell": {"a": 6.22, "b": 7.729, "c": 8.138}, "sites": [["Zn", "8c", 0.0366, 0.1041, 0.1269], ["Sb", "8c", 0.1416, 0.5832, 0.8914]], "relaxed_in": "r²SCAN", "starting_structure": "a measured one from the Crystallography Open Database"}, "values": {"band_gap_by_DD-RSH-CAM_in_eV": null, "excess_of_the_least_direct_gap_over_the_band_gap_by_DD-RSH-CAM_in_eV": null, "electronic_permittivity_by_r²SCAN": 21.73, "inverse_range_of_the_screening_in_Å⁻¹": 1.2}, "notes_on_the_results": {"notes": ["The share at long range is the inverse of the electronic permittivity, which by perturbation theory in r²SCAN is 21.7, the mean of the principal values 20.0, 20.8 and 24.4.", "The inverse range, μ = 1.20 Å⁻¹, is fitted to the screening, as calculated at 1634 wavevectors in the random-phase approximation on r²SCAN's bands.", "Band gap in DD-RSH-CAM, without spin–orbit coupling: 0.51 eV, indirect, from a point near k = (0.43, 0, 0) to a point near k = (0.27, 0.24, 0.12). At their nearest, the two edges' k-points lie 0.27 Å⁻¹ apart. The least direct gap is 0.91 eV, at a point near k = (0.47, 0, 0). Here k is in the reciprocal axes of the conventional cell.", "The gap with the coupling isn't given. With the coupling, r²SCAN's gap is 0.34 eV, but it may be one between inverted bands, which this hybrid would misjudge. In an ordinary gap the coupling makes about the same change in r²SCAN and in the hybrid, and that couldn't be shown here."], "on_the_method": {"caveats": ["The gap with the coupling isn't given. With the coupling, r²SCAN's gap is 0.34 eV, but it may be one between inverted bands, which this hybrid would misjudge."]}}, "run_times": {"this_calculation": ["r²SCAN DFPT permittivity and Born charges with their ground state (16 atoms, 96 k-points, 1,200-point k-mesh for the field's response in a reduced basis): 16 min on 16 vCPUs (Intel Xeon).", "RPA@r²SCAN dielectric matrix at one q-point with its ground state (16 atoms, 2 k-points, 1,632 empty bands, 150 eV screening cutoff): 38 s on 16 vCPUs (AMD EPYC).", "DD-RSH-CAM single point (16 atoms, 54 k-points): 2.3 min on 16 vCPUs (AMD EPYC).", "DD-RSH-CAM's screened stand-in single point with band energies (16 atoms, 54 k-points, bands at 10 k-points): 9.1 min on 16 vCPUs (AMD EPYC).", "r²SCAN+SOC single point with band energies (16 atoms, 36 k-points, with a search for the band edges over many further k-points): 20 min on 16 vCPUs (AMD EPYC).", "Together these used 13 vCPU-hours."]}}